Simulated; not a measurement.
{"formula": "Sr2Pt(OH)8", "space_group": "P2_1/c", "property": "infrared spectrum", "method": {"name": "r²SCAN, from the harmonic vibrations at Γ and the Born charges", "program": "dft", "known_error": "In our tests of r²SCAN on 200 measured infrared and Raman lines of 41 crystals, half of the frequencies were within 1.6% and nine in ten within 7%, soft ones worst, but no intensity was compared with a measurement."}, "notes": ["By symmetry, the optical modes are 27Ag + 27Bg, seen in Raman spectra alone; and 29Au + 28Bu, seen in infrared spectra alone.", "Only a few kinds of bond are examined in naming a mode's motion, so it may also stretch others.", "The lines are at their harmonic, transverse frequencies. Stability away from Γ wasn't calculated. Intensities are areas, averaged over directions and for a mole of the formula as it's written. A relative one has the largest as 100, and is null where symmetry forbids the line. Brackets give the direction of the field that is absorbed. Only the main shares of the kinetic energy are given.", "Harmonic stretches of bonds to H lie several per cent above the real ones.", "The values leave out spin–orbit coupling.", "The remaining notes are on the crystal's structure and ground state.", "In our tests on compounds of Rh, Ir, Pd, Pt or Au with oxygen or a halogen, the gap in r²SCAN was typically 30 to 50% narrower than HSE06's, which may itself be too wide."], "caution": "Some of these results are doubtful; see the notes after them.", "values": {"infrared_active_lines": 57, "strongest_line_cm-1": 3001, "its_intensity_km_per_mol": 2727, "total_intensity_km_per_mol": 13392, "highest_polar_longitudinal_frequency_cm-1": 3762, "lines": [{"frequency_cm-1": 62, "symmetry": "Au (∥ b)", "relative_intensity": 0, "raman_active": false, "kinetic_energy": "Pt 57%, O 23%, Sr 19%"}, {"frequency_cm-1": 69, "symmetry": "Au (∥ b)", "relative_intensity": 0, "raman_active": false, "kinetic_energy": "Pt 48%, Sr 33%, O 19%"}, {"frequency_cm-1": 85, "symmetry": "Ag", "relative_intensity": null, "raman_active": true, "kinetic_energy": "Sr 76%, O 22%"}, {"frequency_cm-1": 93, "symmetry": "Ag", "relative_intensity": null, "raman_active": true, "kinetic_energy": "Sr 73%, O 25%"}, {"frequency_cm-1": 95, "symmetry": "Bg", "relative_intensity": null, "raman_active": true, "kinetic_energy": "Sr 85%"}, {"frequency_cm-1": 98, "symmetry": "Bu (⊥ b)", "relative_intensity": 0, "raman_active": false, "kinetic_energy": "Pt 56%, Sr 23%, O 20%"}, {"frequency_cm-1": 108, "symmetry": "Au (∥ b)", "relative_intensity": 1, "raman_active": false, "kinetic_energy": "Sr 60%, Pt 31%"}, {"frequency_cm-1": 113, "symmetry": "Bu (⊥ b)", "relative_intensity": 2, "raman_active": false, "kinetic_energy": "O 42%, Sr 29%, Pt 26%"}, {"frequency_cm-1": 118, "symmetry": "Bg", "relative_intensity": null, "raman_active": true, "kinetic_energy": "Sr 89%"}, {"frequency_cm-1": 122, "symmetry": "Ag", "relative_intensity": null, "raman_active": true, "kinetic_energy": "Sr 71%, O 27%"}, {"frequency_cm-1": 126, "symmetry": "Bu (⊥ b)", "relative_intensity": 0, "raman_active": false, "kinetic_energy": "Sr 62%, Pt 26%"}, {"frequency_cm-1": 127, "symmetry": "Au (∥ b)", "relative_intensity": 2, "raman_active": false, "kinetic_energy": "Sr 60%, Pt 27%"}, {"frequency_cm-1": 134, "symmetry": "Bu (⊥ b)", "relative_intensity": 4, "raman_active": false, "kinetic_energy": "Sr 54%, Pt 30%"}, {"frequency_cm-1": 140, "symmetry": "Bg", "relative_intensity": null, "raman_active": true, "kinetic_energy": "Sr 90%"}, {"frequency_cm-1": 148, "symmetry": "Au (∥ b)", "relative_intensity": 0, "raman_active": false, "kinetic_energy": "Sr 71%, Pt 20%"}, {"frequency_cm-1": 148, "symmetry": "Ag", "relative_intensity": null, "raman_active": true, "kinetic_energy": "O 79%, Sr 15%", "motion": "shifts OH groups"}, {"frequency_cm-1": 168, "symmetry": "Bg", "relative_intensity": null, "raman_active": true, "kinetic_energy": "O 89%", "motion": "shifts OH groups"}, {"frequency_cm-1": 173, "symmetry": "Au (∥ b)", "relative_intensity": 3, "raman_active": false, "kinetic_energy": "O 85%", "motion": "shifts OH groups"}, {"frequency_cm-1": 174, "symmetry": "Ag", "relative_intensity": null, "raman_active": true, "kinetic_energy": "O 75%, Sr 24%", "motion": "shifts OH groups"}, {"frequency_cm-1": 175, "symmetry": "Bu (⊥ b)", "relative_intensity": 2, "raman_active": false, "kinetic_energy": "O 51%, Sr 33%"}, {"frequency_cm-1": 181, "symmetry": "Bu (⊥ b)", "relative_intensity": 12, "raman_active": false, "kinetic_energy": "O 87%", "motion": "shifts OH groups"}, {"frequency_cm-1": 184, "symmetry": "Bg", "relative_intensity": null, "raman_active": true, "kinetic_energy": "O 90%", "motion": "shifts OH groups"}, {"frequency_cm-1": 189, "symmetry": "Ag", "relative_intensity": null, "raman_active": true, "kinetic_energy": "O 83%", "motion": "shifts OH groups"}, {"frequency_cm-1": 194, "symmetry": "Bg", "relative_intensity": null, "raman_active": true, "kinetic_energy": "O 87%", "motion": "shifts OH groups"}, {"frequency_cm-1": 208, "symmetry": "Ag", "relative_intensity": null, "raman_active": true, "kinetic_energy": "O 97%", "motion": "shifts OH groups"}, {"frequency_cm-1": 224, "symmetry": "Au (∥ b)", "relative_intensity": 0, "raman_active": false, "kinetic_energy": "O 89%", "motion": "shifts OH groups"}, {"frequency_cm-1": 226, "symmetry": "Ag", "relative_intensity": null, "raman_active": true, "kinetic_energy": "O 95%", "motion": "shifts OH groups"}, {"frequency_cm-1": 227, "symmetry": "Bg", "relative_intensity": null, "raman_active": true, "kinetic_energy": "O 92%", "motion": "shifts OH groups"}, {"frequency_cm-1": 237, "symmetry": "Bg", "relative_intensity": null, "raman_active": true, "kinetic_energy": "O 93%", "motion": "shifts OH groups"}, {"frequency_cm-1": 268, "symmetry": "Ag", "relative_intensity": null, "raman_active": true, "kinetic_energy": "O 88%", "motion": "shifts OH groups"}, {"frequency_cm-1": 277, "symmetry": "Bg", "relative_intensity": null, "raman_active": true, "kinetic_energy": "O 91%", "motion": "shifts OH groups"}, {"frequency_cm-1": 277, "symmetry": "Bu (⊥ b)", "relative_intensity": 0, "raman_active": false, "kinetic_energy": "O 91%", "motion": "shifts OH groups"}, {"frequency_cm-1": 278, "symmetry": "Au (∥ b)", "relative_intensity": 1, "raman_active": false, "kinetic_energy": "O 88%", "motion": "shifts OH groups"}, {"frequency_cm-1": 289, "symmetry": "Bu (⊥ b)", "relative_intensity": 4, "raman_active": false, "kinetic_energy": "O 85%", "motion": "shifts OH groups"}, {"frequency_cm-1": 291, "symmetry": "Ag", "relative_intensity": null, "raman_active": true, "kinetic_energy": "O 78%", "motion": "shifts OH groups"}, {"frequency_cm-1": 292, "symmetry": "Au (∥ b)", "relative_intensity": 0, "raman_active": false, "kinetic_energy": "O 85%", "motion": "shifts OH groups"}, {"frequency_cm-1": 298, "symmetry": "Bu (⊥ b)", "relative_intensity": 2, "raman_active": false, "kinetic_energy": "O 85%", "motion": "shifts OH groups"}, {"frequency_cm-1": 300, "symmetry": "Bg", "relative_intensity": null, "raman_active": true, "kinetic_energy": "O 92%", "motion": "shifts OH groups"}, {"frequency_cm-1": 305, "symmetry": "Au (∥ b)", "relative_intensity": 2, "raman_active": false, "kinetic_energy": "O 88%", "motion": "shifts OH groups"}, {"frequency_cm-1": 305, "symmetry": "Ag", "relative_intensity": null, "raman_active": true, "kinetic_energy": "O 92%", "motion": "shifts OH groups"}, {"frequency_cm-1": 308, "symmetry": "Bu (⊥ b)", "relative_intensity": 2, "raman_active": false, "kinetic_energy": "O 89%", "motion": "shifts OH groups"}, {"frequency_cm-1": 309, "symmetry": "Au (∥ b)", "relative_intensity": 0, "raman_active": false, "kinetic_energy": "O 91%", "motion": "shifts OH groups"}, {"frequency_cm-1": 325, "symmetry": "Bu (⊥ b)", "relative_intensity": 2, "raman_active": false, "kinetic_energy": "O 88%", "motion": "shifts OH groups"}, {"frequency_cm-1": 340, "symmetry": "Au (∥ b)", "relative_intensity": 5, "raman_active": false, "kinetic_energy": "O 89%", "motion": "shifts OH groups"}, {"frequency_cm-1": 344, "symmetry": "Bg", "relative_intensity": null, "raman_active": true, "kinetic_energy": "O 87%", "motion": "shifts OH groups"}, {"frequency_cm-1": 350, "symmetry": "Bu (⊥ b)", "relative_intensity": 4, "raman_active": false, "kinetic_energy": "O 90%", "motion": "shifts OH groups"}, {"frequency_cm-1": 357, "symmetry": "Au (∥ b)", "relative_intensity": 0, "raman_active": false, "kinetic_energy": "O 93%", "motion": "shifts OH groups"}, {"frequency_cm-1": 386, "symmetry": "Bu (⊥ b)", "relative_intensity": 5, "raman_active": false, "kinetic_energy": "O 85%", "motion": "shifts OH groups"}, {"frequency_cm-1": 391, "symmetry": "Ag", "relative_intensity": null, "raman_active": true, "kinetic_energy": "O 88%", "motion": "shifts OH groups"}, {"frequency_cm-1": 393, "symmetry": "Au (∥ b)", "relative_intensity": 4, "raman_active": false, "kinetic_energy": "O 82%", "motion": "shifts OH groups"}, {"frequency_cm-1": 397, "symmetry": "Bg", "relative_intensity": null, "raman_active": true, "kinetic_energy": "O 88%", "motion": "shifts OH groups"}, {"frequency_cm-1": 466, "symmetry": "Au (∥ b)", "relative_intensity": 18, "raman_active": false, "kinetic_energy": "H 73%, O 23%", "motion": "turns OH groups"}, {"frequency_cm-1": 509, "symmetry": "Bu (⊥ b)", "relative_intensity": 3, "raman_active": false, "kinetic_energy": "H 70%, O 25%", "motion": "turns OH groups"}, {"frequency_cm-1": 512, "symmetry": "Bg", "relative_intensity": null, "raman_active": true, "kinetic_energy": "H 84%", "motion": "turns OH groups"}, {"frequency_cm-1": 512, "symmetry": "Ag", "relative_intensity": null, "raman_active": true, "kinetic_energy": "H 86%", "motion": "turns OH groups"}, {"frequency_cm-1": 518, "symmetry": "Au (∥ b)", "relative_intensity": 2, "raman_active": false, "kinetic_energy": "O 80%, Pt 16%", "motion": "shifts OH groups"}, {"frequency_cm-1": 521, "symmetry": "Bu (⊥ b)", "relative_intensity": 14, "raman_active": false, "kinetic_energy": "O 80%, Pt 16%", "motion": "shifts OH groups"}, {"frequency_cm-1": 531, "symmetry": "Bu (⊥ b)", "relative_intensity": 9, "raman_active": false, "kinetic_energy": "O 70%, H 17%", "motion": "shifts OH groups"}, {"frequency_cm-1": 533, "symmetry": "Au (∥ b)", "relative_intensity": 2, "raman_active": false, "kinetic_energy": "O 75%", "motion": "shifts OH groups"}, {"frequency_cm-1": 539, "symmetry": "Au (∥ b)", "relative_intensity": 0, "raman_active": false, "kinetic_energy": "O 73%", "motion": "shifts OH groups"}, {"frequency_cm-1": 540, "symmetry": "Ag", "relative_intensity": null, "raman_active": true, "kinetic_energy": "O 96%", "motion": "shifts OH groups"}, {"frequency_cm-1": 546, "symmetry": "Bg", "relative_intensity": null, "raman_active": true, "kinetic_energy": "O 91%", "motion": "shifts OH groups"}, {"frequency_cm-1": 549, "symmetry": "Bg", "relative_intensity": null, "raman_active": true, "kinetic_energy": "O 96%", "motion": "shifts OH groups"}, {"frequency_cm-1": 555, "symmetry": "Ag", "relative_intensity": null, "raman_active": true, "kinetic_energy": "O 95%", "motion": "shifts OH groups"}, {"frequency_cm-1": 560, "symmetry": "Bu (⊥ b)", "relative_intensity": 0, "raman_active": false, "kinetic_energy": "O 78%", "motion": "shifts OH groups"}, {"frequency_cm-1": 567, "symmetry": "Bg", "relative_intensity": null, "raman_active": true, "kinetic_energy": "O 94%", "motion": "shifts OH groups"}, {"frequency_cm-1": 570, "symmetry": "Ag", "relative_intensity": null, "raman_active": true, "kinetic_energy": "O 96%", "motion": "shifts OH groups"}, {"frequency_cm-1": 583, "symmetry": "Bu (⊥ b)", "relative_intensity": 20, "raman_active": false, "kinetic_energy": "H 94%", "motion": "turns OH groups"}, {"frequency_cm-1": 600, "symmetry": "Ag", "relative_intensity": null, "raman_active": true, "kinetic_energy": "H 95%", "motion": "turns OH groups"}, {"frequency_cm-1": 603, "symmetry": "Au (∥ b)", "relative_intensity": 4, "raman_active": false, "kinetic_energy": "H 90%", "motion": "turns OH groups"}, {"frequency_cm-1": 613, "symmetry": "Bg", "relative_intensity": null, "raman_active": true, "kinetic_energy": "H 84%, O 15%", "motion": "turns OH groups"}, {"frequency_cm-1": 649, "symmetry": "Au (∥ b)", "relative_intensity": 0, "raman_active": false, "kinetic_energy": "H 92%", "motion": "turns OH groups"}, {"frequency_cm-1": 679, "symmetry": "Bg", "relative_intensity": null, "raman_active": true, "kinetic_energy": "H 95%", "motion": "turns OH groups"}, {"frequency_cm-1": 712, "symmetry": "Bu (⊥ b)", "relative_intensity": 9, "raman_active": false, "kinetic_energy": "H 95%", "motion": "turns OH groups"}, {"frequency_cm-1": 727, "symmetry": "Ag", "relative_intensity": null, "raman_active": true, "kinetic_energy": "H 95%", "motion": "turns OH groups"}, {"frequency_cm-1": 856, "symmetry": "Au (∥ b)", "relative_intensity": 1, "raman_active": false, "kinetic_energy": "H 97%", "motion": "turns OH groups"}, {"frequency_cm-1": 856, "symmetry": "Bg", "relative_intensity": null, "raman_active": true, "kinetic_energy": "H 98%", "motion": "turns OH groups"}, {"frequency_cm-1": 857, "symmetry": "Bu (⊥ b)", "relative_intensity": 3, "raman_active": false, "kinetic_energy": "H 98%", "motion": "turns OH groups"}, {"frequency_cm-1": 858, "symmetry": "Ag", "relative_intensity": null, "raman_active": true, "kinetic_energy": "H 98%", "motion": "turns OH groups"}, {"frequency_cm-1": 945, "symmetry": "Au (∥ b)", "relative_intensity": 11, "raman_active": false, "kinetic_energy": "H 96%", "motion": "turns OH groups"}, {"frequency_cm-1": 950, "symmetry": "Bu (⊥ b)", "relative_intensity": 12, "raman_active": false, "kinetic_energy": "H 96%", "motion": "turns OH groups"}, {"frequency_cm-1": 964, "symmetry": "Ag", "relative_intensity": null, "raman_active": true, "kinetic_energy": "H 95%", "motion": "turns OH groups"}, {"frequency_cm-1": 975, "symmetry": "Bg", "relative_intensity": null, "raman_active": true, "kinetic_energy": "H 95%", "motion": "turns OH groups"}, {"frequency_cm-1": 1063, "symmetry": "Ag", "relative_intensity": null, "raman_active": true, "kinetic_energy": "H 96%", "motion": "turns OH groups"}, {"frequency_cm-1": 1068, "symmetry": "Bg", "relative_intensity": null, "raman_active": true, "kinetic_energy": "H 95%", "motion": "turns OH groups"}, {"frequency_cm-1": 1106, "symmetry": "Bu (⊥ b)", "relative_intensity": 6, "raman_active": false, "kinetic_energy": "H 93%", "motion": "turns OH groups"}, {"frequency_cm-1": 1111, "symmetry": "Au (∥ b)", "relative_intensity": 2, "raman_active": false, "kinetic_energy": "H 92%", "motion": "turns OH groups"}, {"frequency_cm-1": 1123, "symmetry": "Bg", "relative_intensity": null, "raman_active": true, "kinetic_energy": "H 96%", "motion": "turns OH groups"}, {"frequency_cm-1": 1124, "symmetry": "Ag", "relative_intensity": null, "raman_active": true, "kinetic_energy": "H 96%", "motion": "turns OH groups"}, {"frequency_cm-1": 1142, "symmetry": "Au (∥ b)", "relative_intensity": 2, "raman_active": false, "kinetic_energy": "H 94%", "motion": "turns OH groups"}, {"frequency_cm-1": 1144, "symmetry": "Bu (⊥ b)", "relative_intensity": 0, "raman_active": false, "kinetic_energy": "H 93%", "motion": "turns OH groups"}, {"frequency_cm-1": 1298, "symmetry": "Bg", "relative_intensity": null, "raman_active": true, "kinetic_energy": "H 97%", "motion": "turns OH groups"}, {"frequency_cm-1": 1304, "symmetry": "Ag", "relative_intensity": null, "raman_active": true, "kinetic_energy": "H 97%", "motion": "turns OH groups"}, {"frequency_cm-1": 1317, "symmetry": "Au (∥ b)", "relative_intensity": 1, "raman_active": false, "kinetic_energy": "H 95%", "motion": "turns OH groups"}, {"frequency_cm-1": 1323, "symmetry": "Bu (⊥ b)", "relative_intensity": 4, "raman_active": false, "kinetic_energy": "H 95%", "motion": "turns OH groups"}, {"frequency_cm-1": 3001, "symmetry": "Au (∥ b)", "relative_intensity": 100, "raman_active": false, "kinetic_energy": "H 93%", "motion": "stretches O–H"}, {"frequency_cm-1": 3028, "symmetry": "Bu (⊥ b)", "relative_intensity": 83, "raman_active": false, "kinetic_energy": "H 93%", "motion": "stretches O–H"}, {"frequency_cm-1": 3036, "symmetry": "Ag", "relative_intensity": null, "raman_active": true, "kinetic_energy": "H 93%", "motion": "stretches O–H"}, {"frequency_cm-1": 3049, "symmetry": "Bg", "relative_intensity": null, "raman_active": true, "kinetic_energy": "H 93%", "motion": "stretches O–H"}, {"frequency_cm-1": 3507, "symmetry": "Au (∥ b)", "relative_intensity": 22, "raman_active": false, "kinetic_energy": "H 94%", "motion": "stretches O–H"}, {"frequency_cm-1": 3514, "symmetry": "Bu (⊥ b)", "relative_intensity": 62, "raman_active": false, "kinetic_energy": "H 94%", "motion": "stretches O–H"}, {"frequency_cm-1": 3519, "symmetry": "Bg", "relative_intensity": null, "raman_active": true, "kinetic_energy": "H 94%", "motion": "stretches O–H"}, {"frequency_cm-1": 3521, "symmetry": "Ag", "relative_intensity": null, "raman_active": true, "kinetic_energy": "H 94%", "motion": "stretches O–H"}, {"frequency_cm-1": 3640, "symmetry": "Au (∥ b)", "relative_intensity": 14, "raman_active": false, "kinetic_energy": "H 94%", "motion": "stretches O–H"}, {"frequency_cm-1": 3645, "symmetry": "Bu (⊥ b)", "relative_intensity": 14, "raman_active": false, "kinetic_energy": "H 94%", "motion": "stretches O–H"}, {"frequency_cm-1": 3645, "symmetry": "Ag", "relative_intensity": null, "raman_active": true, "kinetic_energy": "H 94%", "motion": "stretches O–H"}, {"frequency_cm-1": 3646, "symmetry": "Bg", "relative_intensity": null, "raman_active": true, "kinetic_energy": "H 94%", "motion": "stretches O–H"}, {"frequency_cm-1": 3744, "symmetry": "Bu (⊥ b)", "relative_intensity": 10, "raman_active": false, "kinetic_energy": "H 94%", "motion": "stretches O–H"}, {"frequency_cm-1": 3744, "symmetry": "Ag", "relative_intensity": null, "raman_active": true, "kinetic_energy": "H 94%", "motion": "stretches O–H"}, {"frequency_cm-1": 3762, "symmetry": "Au (∥ b)", "relative_intensity": 0, "raman_active": false, "kinetic_energy": "H 94%", "motion": "stretches O–H"}, {"frequency_cm-1": 3762, "symmetry": "Bg", "relative_intensity": null, "raman_active": true, "kinetic_energy": "H 94%", "motion": "stretches O–H"}]}, "structure": {"cell": {"a": 5.973, "b": 11.013, "c": 5.987, "beta": 113.07}, "sites": [["Sr", "4e", 0.2726, 0.1277, 0.6049], ["Pt", "2a", 0, 0, 0], ["O", "4e", 0.0173, 0.1691, 0.8747], ["O", "4e", 0.118, 0.5616, 0.2478], ["O", "4e", 0.3471, 0.0263, 0.2354], ["O", "4e", 0.4423, 0.7298, 0.4725], ["H", "4e", 0.1471, 0.6924, 0.734], ["H", "4e", 0.2398, 0.6253, 0.3354], ["H", "4e", 0.3643, 0.7396, 0.0751], ["H", "4e", 0.4106, 0.0872, 0.1586]], "relaxed_in": "r²SCAN", "starting_structure": "a calculated one from the Materials Project"}, "ground_state": {"method": "r²SCAN", "program": "dft", "energy_above_hull_meV_per_atom": 0, "magnetic_order": "none"}, "notes_on_the_results": {"notes": ["The second strongest line, at 3028 cm⁻¹, is 83% as strong as the strongest, so a small error could make them change places.", "The Born charges, as means over directions and each element's atoms, are 2.49 for Sr, 2.52 for Pt, −1.42 for O and 0.48 for H. A line's dipole needn't follow from the mean Born charges, since their principal values run from −2.17 to −0.69 for O and from 0.09 to 1.58 for H."]}, "run_times": {"this_property": ["r²SCAN DFPT Γ-point phonons, permittivity and Born charges with their ground state (38 atoms, 24 k-points, further k-points of its own for the field's response): 82 s on 16 vCPUs (Intel Xeon)."]}}